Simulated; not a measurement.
{"material": "amorphous SiO₂/largely crystalline HfO₂ with an oxide layer of 50% Ce and 50% Ga", "family": "dipole layers between amorphous silica and largely crystalline hafnia", "design": {"dopant": "Ce", "codopant": "Ga", "share": 50}, "added_cations_1e14_per_cm2": {"Ce": 3.63, "Ga": 3.63}, "method": "Learned potentials made this structure. NEP89 quenched the two films, and PET-MAD relaxed them, and then, with every mass set to 25 u, melted the middle of the stack at 5000 K, held it at 3200 K for 4.5 ps, cooled it to 1400 K in 9 ps and then to 100 K, and relaxed it. r²SCAN at 500 eV (PAW, Γ point, dipole correction) then relaxed it for up to 12 steps, towards 0.12 eV/Å. Atoms tagged 0 stayed where the potentials put them, and those tagged 2 moved as one body. The undoped stacks' and crystalline oxides' values were calculated beforehand in the DFT code, with the same PAW files. A threshold shift is the vacuum step of a blank, which is the same stack with a layer of HfO₂, less this stack's.", "check_against_measurements": "This method missed its check: for six elements, differences between mean shifts were 0.32 V off, where 0.25 was allowed and predicting no change gives 0.44. That supports a large change's direction, and not its size. The other quantities are unchecked. No measured shift was compared for Ce. No measured shift was compared for Ga.", "limits": "There is no silicon channel, gate metal or fixed charge, and the layer was put at the interface by hand. The potentials have no explicit long-range electrostatics. PET-MAD's energies favour large dipoles more than r²SCAN's do, so it probably exaggerates differences between layers. The slab's free faces can set its gap. The melt's height is fixed by an assumed volume for each oxide, which the added thickness mostly repeats.", "note": "This is one small glass. Its step scatters from glass to glass by 0.6 to 1.2 V, depending on the layer, so only the mean of many is a prediction. A state's shares are as the DFT code divides it among the atoms, and another division would give other shares.", "zero_of_the_shifts": "The blank only adds HfO₂ to HfO₂, which should shift nothing, yet its vacuum step lies 0.26 ± 0.05 V from that of the stack with no layer, for an unknown cause. So the zero of these shifts is unsure by about that much, and those from the blank were mostly more negative than the measured ones. This layer's mean shift is negative from the blank and positive from the stack with no layer, so the calculation doesn't show which way it moves a threshold.", "threshold_shift_of_all_cells_V": {"mean": -0.253, "standard_error": 0.059, "cells": 126, "mean_from_the_stack_with_no_layer": 0.024}, "r2SCAN": {"vacuum_step_hafnia_less_silica_eV": -1.606, "slab_gap_eV": 0.955, "highest_filled_state_shares": {"O": 0.94, "Si": 0.01, "Hf": 0.0, "Ga": 0.03, "Ce": 0.02}, "lowest_empty_state_shares": {"O": 0.04, "Si": 0.0, "Hf": 0.0, "Ga": 0.0, "Ce": 0.96}, "threshold_shift_V": -0.013, "largest_force_left_eV_per_angstrom": 0.104, "dopants": {"Ce": {"effective_coordination_number": 4.52, "oxygen_bond_angstrom": 2.217, "share_of_its_oxygens_on_Si": 0.65, "share_of_its_oxygens_on_Hf": 0.4}, "Ga": {"effective_coordination_number": 4.04, "oxygen_bond_angstrom": 1.858, "share_of_its_oxygens_on_Si": 0.36, "share_of_its_oxygens_on_Hf": 0.43}}, "Si_O_Si_bridges": 40, "oxygens_on_one_Si": 17, "O_O_bonds": 0}, "structure_from_the_learned_potentials": {"cell_angstrom": [10.5, 10.5, 29.0], "elements": "O O O O O O Si Si O Si Si O Si Si O O O Si O O O O O Si O Si O O O O O O Si O O Si Si Si O Si O O O O Si O O O Si O O Si Si Si O Si O O O Si O Si O O O Si O O O Si O O O Hf O Hf O O Hf O O O O O Hf Hf O O O O O O Hf O Hf O O O O Hf O O O O O O Hf Hf Hf Hf O O Hf O O O Hf Hf O O O Hf O O O Hf Hf Hf O Hf O O O Hf Hf O O Hf O O O O O Hf O O Ga O O Ce O O O Ce Ga O O O O O Ce Ga O O Ga Ce", "tags": "0100101101011100000011111000011001011101100101010000111000100011111111112112211222121222121121121111222111121211222221222121222221211211121121111111111111111111111111", "positions_angstrom": [[6.141, 8.973, 7.32], [0.175, 3.541, 12.605], [9.391, 1.949, 9.08], [10.166, 5.298, 6.274], [1.036, 7.745, 9.842], [6.963, 2.756, 8.432], [8.338, 3.24, 9.225], [9.866, 0.6, 16.672], [1.742, 6.793, 5.502], [4.513, 8.925, 10.591], [8.683, 5.002, 6.88], [0.784, 0.321, 12.879], [8.322, 6.526, 13.804], [5.649, 6.557, 14.8], [5.403, 3.307, 6.475], [3.148, 7.397, 7.679], [1.824, 9.548, 8.003], [3.17, 6.574, 6.274], [3.683, 3.306, 8.452], [4.172, 9.455, 9.069], [5.815, 9.797, 11.037], [8.402, 8.141, 14.008], [9.482, 6.246, 10.472], [3.221, 3.72, 9.949], [4.805, 7.305, 10.586], [0.199, 6.823, 6.024], [8.494, 9.266, 6.596], [4.538, 7.1, 5.546], [6.724, 8.22, 5.025], [3.977, 2.661, 10.908], [2.224, 6.198, 14.876], [7.877, 6.436, 6.659], [0.592, 8.653, 8.59], [1.658, 3.677, 10.409], [10.077, 9.801, 9.073], [9.017, 0.41, 9.538], [0.216, 7.058, 11.055], [6.84, 0.431, 11.564], [7.638, 0.006, 8.834], [8.056, 5.564, 10.865], [6.993, 0.332, 13.172], [3.407, 5.007, 6.526], [8.854, 4.558, 8.453], [1.227, 5.954, 11.76], [5.357, 8.448, 5.963], [7.767, 5.999, 12.393], [4.016, 9.436, 6.305], [6.429, 1.918, 11.118], [8.147, 7.855, 5.814], [7.968, 3.675, 6.194], [6.979, 1.038, 6.487], [7.304, 10.127, 7.308], [5.371, 3.057, 11.645], [5.342, 5.772, 9.977], [0.603, 10.075, 16.504], [4.506, 4.257, 7.441], [0.11, 7.644, 7.426], [5.345, 5.358, 8.355], [8.475, 0.236, 11.113], [3.329, 9.028, 7.753], [9.567, 7.525, 5.046], [6.842, 2.643, 6.822], [8.226, 3.916, 10.696], [0.185, 7.649, 16.135], [3.288, 8.943, 11.726], [1.373, 8.743, 16.003], [3.647, 5.28, 10.216], [5.188, 7.355, 13.46], [6.953, 6.249, 9.926], [1.391, 4.28, 11.903], [10.369, 8.193, 12.116], [5.252, 2.971, 13.236], [10.467, 3.503, 23.974], [3.625, 9.327, 18.55], [0.175, 4.472, 16.131], [10.466, 10.193, 22.448], [5.216, 9.075, 22.161], [6.876, 5.448, 20.126], [7.349, 3.71, 18.672], [5.215, 6.353, 21.962], [5.216, 3.823, 22.152], [6.964, 3.504, 23.971], [6.354, 10.409, 15.845], [8.716, 9.078, 22.155], [5.301, 1.343, 19.911], [6.966, 4.942, 22.442], [10.468, 6.309, 23.913], [10.464, 1.06, 23.925], [1.57, 2.99, 18.93], [1.715, 9.073, 22.156], [0.012, 5.106, 20.243], [3.451, 5.168, 20.331], [1.715, 7.601, 23.545], [3.58, 10.362, 20.359], [3.725, 3.34, 14.594], [8.717, 3.828, 22.159], [10.499, 7.658, 19.71], [5.42, 8.234, 18.794], [8.812, 5.139, 18.232], [5.032, 6.567, 19.822], [5.223, 1.102, 21.964], [8.716, 6.356, 21.959], [3.463, 8.749, 23.975], [5.281, 2.918, 18.398], [7.027, 2.383, 20.15], [8.775, 0.141, 17.821], [3.422, 6.113, 16.51], [1.716, 2.354, 23.55], [8.891, 6.486, 19.747], [5.215, 7.602, 23.548], [1.87, 5.532, 18.103], [2.645, 8.239, 16.986], [10.468, 4.94, 22.442], [3.466, 6.306, 23.917], [1.72, 6.35, 21.959], [10.464, 8.75, 23.972], [3.466, 10.187, 22.447], [0.032, 3.916, 18.057], [6.965, 6.31, 23.916], [6.966, 8.751, 23.974], [8.717, 1.108, 21.964], [1.871, 1.202, 19.837], [1.718, 3.821, 22.155], [4.599, 5.289, 14.801], [3.467, 3.501, 23.972], [3.467, 4.939, 22.442], [8.715, 7.606, 23.544], [5.217, 2.356, 23.546], [3.468, 1.059, 23.916], [8.653, 0.948, 19.812], [1.712, 1.101, 21.967], [6.982, 10.37, 20.306], [5.162, 7.344, 16.131], [6.966, 10.193, 22.449], [3.45, 3.872, 18.661], [0.011, 0.305, 20.283], [4.868, 1.975, 15.524], [8.716, 2.355, 23.551], [9.312, 0.76, 15.123], [9.187, 2.781, 19.132], [6.97, 1.061, 23.924], [1.914, 8.911, 14.47], [7.416, 2.649, 17.029], [1.565, 6.526, 19.857], [9.693, 5.736, 14.046], [8.007, 7.778, 18.481], [5.527, 0.662, 14.277], [7.18, 6.101, 14.909], [4.673, 5.569, 18.155], [9.553, 9.79, 13.295], [1.899, 2.498, 14.656], [2.767, 4.351, 12.824], [10.431, 2.107, 16.937], [10.461, 2.798, 14.614], [5.921, 1.612, 16.923], [3.579, 2.393, 20.141], [2.325, 0.263, 18.218], [3.9, 0.594, 13.517], [5.719, 4.582, 11.175], [3.194, 7.723, 19.766], [3.412, 6.577, 12.656], [0.427, 6.092, 15.301], [3.304, 4.024, 16.566], [5.235, 0.252, 18.152], [2.492, 10.088, 13.127], [6.932, 8.964, 17.309]]}, "structure_after_r2SCAN": {"cell_angstrom": [10.5, 10.5, 29.0], "elements": "O O O O O O Si Si O Si Si O Si Si O O O Si O O O O O Si O Si O O O O O O Si O O Si Si Si O Si O O O O Si O O O Si O O Si Si Si O Si O O O Si O Si O O O Si O O O Si O O O Hf O Hf O O Hf O O O O O Hf Hf O O O O O O Hf O Hf O O O O Hf O O O O O O Hf Hf Hf Hf O O Hf O O O Hf Hf O O O Hf O O O Hf Hf Hf O Hf O O O Hf Hf O O Hf O O O O O Hf O O Ga O O Ce O O O Ce Ga O O O O O Ce Ga O O Ga Ce", "tags": "0100101101011100000011111000011001011101100101010000111000100011111111112112211222121222121121121111222111121211222221222121222221211211121121111111111111111111111111", "positions_angstrom": [[6.141, 8.973, 7.32], [0.324, 3.492, 12.655], [9.391, 1.949, 9.08], [10.166, 5.298, 6.274], [1.093, 7.757, 9.834], [6.963, 2.756, 8.432], [8.347, 3.236, 9.222], [10.243, 0.436, 16.672], [1.742, 6.793, 5.502], [4.577, 8.877, 10.561], [8.683, 5.002, 6.88], [0.97, 0.214, 12.911], [8.57, 6.49, 13.821], [5.888, 6.428, 14.768], [5.403, 3.307, 6.475], [3.148, 7.397, 7.679], [1.824, 9.548, 8.003], [3.17, 6.574, 6.274], [3.683, 3.306, 8.452], [4.172, 9.455, 9.069], [5.882, 9.745, 11.012], [8.617, 8.093, 14.149], [9.622, 6.166, 10.427], [3.304, 3.68, 9.976], [4.906, 7.268, 10.548], [0.199, 6.823, 6.024], [8.494, 9.266, 6.596], [4.538, 7.1, 5.546], [6.724, 8.22, 5.025], [4.098, 2.611, 10.892], [2.521, 6.093, 14.875], [7.877, 6.436, 6.659], [0.592, 8.653, 8.59], [1.752, 3.621, 10.448], [10.077, 9.801, 9.073], [9.027, 0.41, 9.516], [0.33, 7.0, 11.04], [6.921, 0.364, 11.543], [7.638, 0.006, 8.834], [8.182, 5.541, 10.86], [7.151, 0.216, 13.136], [3.407, 5.007, 6.526], [8.854, 4.558, 8.453], [1.365, 5.916, 11.752], [5.357, 8.448, 5.963], [7.98, 6.033, 12.391], [4.016, 9.436, 6.305], [6.544, 1.857, 11.091], [8.147, 7.855, 5.814], [7.968, 3.675, 6.194], [6.979, 1.038, 6.487], [7.304, 10.127, 7.308], [5.499, 3.01, 11.613], [5.442, 5.738, 9.973], [0.974, 9.912, 16.586], [4.506, 4.257, 7.441], [0.11, 7.644, 7.426], [5.345, 5.358, 8.355], [8.551, 0.182, 11.089], [3.329, 9.028, 7.753], [9.567, 7.525, 5.046], [6.842, 2.643, 6.822], [8.314, 3.886, 10.712], [0.493, 7.485, 16.199], [3.384, 8.821, 11.73], [1.688, 8.57, 16.041], [3.741, 5.235, 10.284], [5.394, 7.21, 13.423], [7.059, 6.206, 9.926], [1.52, 4.244, 11.935], [10.436, 8.091, 12.135], [5.43, 2.94, 13.197], [10.964, 3.285, 23.924], [4.102, 9.131, 18.487], [0.558, 4.3, 16.074], [10.962, 9.975, 22.398], [5.713, 8.857, 22.111], [7.352, 5.236, 20.057], [7.824, 3.517, 18.609], [5.712, 6.135, 21.912], [5.713, 3.605, 22.102], [7.461, 3.286, 23.921], [6.747, 10.23, 15.794], [9.212, 8.86, 22.106], [5.782, 1.133, 19.867], [7.462, 4.724, 22.392], [10.965, 6.091, 23.864], [10.96, 0.842, 23.875], [2.034, 2.778, 18.889], [2.212, 8.855, 22.107], [0.498, 4.902, 20.183], [3.939, 4.962, 20.278], [2.212, 7.383, 23.496], [4.066, 10.137, 20.297], [4.021, 3.166, 14.625], [9.214, 3.61, 22.11], [10.972, 7.468, 19.719], [5.896, 8.012, 18.69], [9.282, 4.955, 18.178], [5.499, 6.352, 19.748], [5.72, 0.884, 21.914], [9.213, 6.138, 21.909], [3.96, 8.531, 23.926], [5.739, 2.715, 18.346], [7.495, 2.19, 20.09], [9.14, -0.02, 17.801], [3.73, 5.955, 16.514], [2.213, 2.136, 23.5], [9.366, 6.288, 19.707], [5.712, 7.384, 23.498], [2.28, 5.347, 18.074], [2.966, 8.056, 17.005], [10.965, 4.722, 22.392], [3.963, 6.089, 23.868], [2.217, 6.132, 21.91], [10.961, 8.533, 23.923], [3.962, 9.97, 22.398], [0.51, 3.746, 18.029], [7.462, 6.092, 23.867], [7.463, 8.534, 23.924], [9.214, 0.89, 21.915], [2.358, 0.99, 19.78], [2.214, 3.603, 22.106], [4.87, 5.148, 14.798], [3.964, 3.283, 23.923], [3.964, 4.721, 22.393], [9.212, 7.388, 23.494], [5.714, 2.138, 23.497], [3.965, 0.841, 23.867], [9.125, 0.768, 19.789], [2.209, 0.883, 21.917], [7.464, 10.177, 20.271], [5.422, 7.237, 16.088], [7.463, 9.976, 22.399], [3.915, 3.655, 18.63], [0.496, 0.116, 20.216], [5.2, 1.784, 15.506], [9.213, 2.137, 23.501], [9.652, 0.558, 15.141], [9.648, 2.602, 19.084], [7.467, 0.843, 23.875], [2.2, 8.757, 14.501], [7.846, 2.496, 16.931], [2.037, 6.349, 19.835], [9.944, 5.716, 14.046], [8.487, 7.602, 18.494], [5.739, 0.375, 14.332], [7.426, 5.991, 14.894], [5.095, 5.382, 18.079], [9.647, 9.745, 13.228], [2.234, 2.288, 14.581], [2.9, 4.318, 12.844], [10.832, 1.935, 16.902], [10.771, 2.612, 14.615], [6.363, 1.43, 16.851], [4.057, 2.183, 20.108], [2.863, 0.112, 18.14], [4.17, 0.368, 13.484], [5.836, 4.541, 11.155], [3.684, 7.517, 19.704], [3.581, 6.488, 12.645], [0.71, 5.958, 15.292], [3.647, 3.832, 16.558], [5.734, 0.044, 18.104], [2.661, 9.979, 13.176], [7.396, 8.743, 17.257]]}, "run_times": ["melt and quench of 2 cells with the learned potential PET-MAD, 64 runs (166 atoms): 2,570 to 5,156 s each on 4 vCPUs (AMD EPYC, Intel Xeon).", "r²SCAN relaxation, 128 runs (166 atoms): 388 to 4,850 s each on 16 vCPUs (AMD EPYC, Intel Xeon).", "HSE06 single point, 4 runs (166 atoms): 879 to 1,239 s each on 16 vCPUs (AMD EPYC, Intel Xeon)."]}